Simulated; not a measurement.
{"formula": "Ti4SnTe8", "space_group": "R-3m", "property": "Bader charges", "method": {"name": "r²SCAN+rVV10, with Bader's analysis of the density", "program": "our DFT code", "known_error": "In our tests on over 100 crystals, our DFT code's and VASP's mean charges of an element differed by 0.01 e in the median, and by about 0.3 e at most, in perchlorates, where our DFT code's match a calculation with all the electrons."}, "notes": ["A Bader charge is not an oxidation state: in a salt it's usually smaller, and in an alloy it also counts how the atoms share the space.", "Our own script averages the atoms' charges, and gives any maximum of the density on a bond between two like atoms of a non-metal or metalloid to those atoms.", "Electrons between the atoms, as in an electride, count as an atom's unless the density has a maximum there.", "The values leave out spin–orbit coupling.", "The remaining notes are on the crystal's structure and ground state.", "r²SCAN+rVV10 can give a metal moments that are too large, or that the real one lacks, and can choose the wrong order."], "caution": "The crystal's structure or ground state is in some doubt; see the notes after the results.", "values": {"mean_charges_e": {"Ti": 1.46, "Sn": 0.87, "Te": -0.84}, "mean_basin_volumes_Å3": {"Ti": 11.4, "Sn": 23.3, "Te": 39.2}}, "structure": {"cell": {"a": 7.724, "c": 22.218}, "sites": [["Ti", "3a", 0, 0, 0], ["Ti", "9e", 0.5, 0, 0], ["Sn", "3b", 0, 0, 0.5], ["Te", "6c", 0, 0, 0.2577], ["Te", "18h", 0.1645, 0.8355, 0.0756]], "relaxed_in": "r²SCAN+rVV10", "starting_structure": "a calculated one from the Alexandria database"}, "ground_state": {"method": "r²SCAN+rVV10", "program": "our DFT code", "energy_above_hull_meV_per_atom": 64, "magnetic_order": "ferromagnetic", "kind_of_order_is_decided_in_this_method": false}, "notes_on_the_results": {"notes": ["The remaining notes are on the crystal's structure and ground state.", "The magnetic order is undecided, since the lowest states are too close to rank with confidence."]}, "run_times": {"this_property": ["Our DFT code, r²SCAN+rVV10 single point with Bader charges (13 atoms, 400 k-points, spin-polarised): 68 s on 16 vCPUs (AMD EPYC)."]}}